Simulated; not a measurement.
{"formula": "Co4PtIn5", "space_group": "P4/mmm", "property": "magnetocrystalline anisotropy and orbital moments", "method": {"name": "r²SCAN with spin–orbit coupling, in the projected form, by second variation, summed by tetrahedra", "program": "dft", "known_error": "On 20 ferromagnetic metals in our tests, given their measured structures and orders, it had the measured easy direction for 16 and the anisotropy constant within a factor of two for 10, but another order can reverse its sign. r²SCAN has no unique form for spins that can tilt. On 60 random magnets with small cells, in the DFT code but with smearing, older PAW data and coarser k-meshes, the spin–orbit part in its multicollinear form, which we trust less, differed from the projected form's by a median of 21%, and had the other sign for 6. In the projected form, second variation came within 10% of self-consistent runs for 56 of the 58 of those that had both."}, "notes": ["With so heavy an element, second variation can be a third off a self-consistent result.", "The anisotropy is for 0 K, and includes the dipolar energy. We haven't tested the orbital moments against measurements.", "The remaining notes are on the crystal's structure and ground state.", "r²SCAN puts the magnetic metals Cr, Fe and Co too low in energy beside many of their compounds, so one that has been made can seem unstable, most of all where that element is among its competing phases.", "r²SCAN can give a metal moments that are too large, or that the real one lacks, and can choose the wrong order."], "caution": "The crystal's structure or ground state is in some doubt; see the notes after the results.", "values": {"anisotropy_constant_MJ_per_m3": -0.25, "anisotropy_energy_meV_per_magnetic_atom": -0.062, "easy_plane_at_right_angles_to": "c", "direction_is_clear_of_the_k_point_error": true, "orbital_moments_μB": {"spins along c": {"Co1": 0.064, "Co2": 0.077, "Pt": -0.005}, "spins along b": {"Co1": 0.063, "Co2": 0.065, "Pt": 0.002}}}, "structure": {"cell": {"a": 3.157, "c": 15.84}, "sites": [["Co", "2g", 0, 0, 0.2056], ["Co", "2g", 0, 0, 0.4029], ["Pt", "1a", 0, 0, 0], ["In", "1d", 0.5, 0.5, 0.5], ["In", "2h", 0.5, 0.5, 0.1095], ["In", "2h", 0.5, 0.5, 0.3045]], "relaxed_in": "r²SCAN", "starting_structure": "a guess, made by putting other elements into a known structure and scaling its cell"}, "ground_state": {"method": "r²SCAN", "program": "dft", "energy_above_hull_meV_per_atom": 237, "magnetic_order": "antiferromagnetic"}, "notes_on_the_results": {"notes": ["In the calculated order, spins are opposed in all of the Co2–Co2 pairs at 3.08 Å and in none of the Co1–Co2 pairs at 3.13 Å. An element's sites are numbered as they come in the structure. The real crystal's pattern can be another.", "Spin–orbit coupling is added to the collinear state by second variation. In r²SCAN the spin moments within atomic spheres are Co1 ±1.32, Co2 ±1.31 μB.", "The spins lie in the plane at right angles to c. Along c they cost 0.062 meV per magnetic atom more, so K = −0.254 MJ/m³, to within about 0.028 from the k-points and how they are summed. The order has less symmetry than the crystal, and this is for the domain whose spins are reversed by the shortest step along b and kept by that along a.", "In meV per magnetic atom, the energy along b less that along c is made of −0.068 from spin–orbit coupling in second variation with smearing, −0.005 from removing the smearing and +0.010 from the dipolar fields between the atoms (without a sample's shape). Half the change in each element's spin–orbit energy is Co +0.063, Pt −0.114, In −0.015. That splits what two elements cause together equally between them, and would add up to the first part if second order were exact.", "Orbital moments are means over a site's atoms, projected on orthogonalised (Löwdin) atomic orbitals, in second variation, and positive where parallel to the atom's spin.", "The dipolar part is summed over the spin density of the run without spin–orbit coupling. It leaves out each atom's field on itself, taking an atom to be all the points that lie nearest to it.", "In its projected form, r²SCAN sees the spin density only along the direction that is being tested, so a tilt of the spins away from that direction has no exchange field.", "The finest k-mesh has 1,120 points. The directions' energies are summed on it by tetrahedra, which have no smearing but converge more slowly with the k-mesh. The density, the spin and orbital moments and the elements' shares have a Gaussian smearing of 0.1 eV. The PAW data and the cutoff, of 627 eV, are the defaults of the DFT code.", "The remaining notes are on the crystal's structure and ground state.", "In its magnetic order, a distortion strains the crystal by up to 1.8%, which is averaged out in the structure that is given."]}, "run_times": {"this_property": ["r²SCAN single point (20 atoms, 140 k-points, spin-polarised): 20 s on 8 vCPUs (Intel Xeon).", "NumPy and SciPy, dipolar sum over the spin density: 6 s on 8 vCPUs (Intel Xeon).", "r²SCAN single point with force-theorem magnetic anisotropy, continued from the converged state, 2 runs (20 atoms, 140 k-points, spin-polarised): 91 s and 5.5 min (1,120-point k-mesh for the non-self-consistent bands) on 8 vCPUs (Intel Xeon).", "Together these used 60 vCPU-minutes."]}}